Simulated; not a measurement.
{"formula": "Na2Nb2(P2O7)3", "space_group": "P6_3/m", "property": "band gap", "method": {"name": "HSE06, without phonons or spin–orbit coupling, but for the values that name the coupling", "program": "dft"}, "values": {"band_gap_eV": 4.34, "gap_type": "direct", "valence_top_at": "Γ", "conduction_bottom_at": "Γ", "least_direct_gap_eV": 4.34, "band_gap_with_spin_orbit_eV": 4.33}, "structure": {"cell": {"a": 9.098, "c": 12.652}, "sites": [["Na", "2a", 0, 0, 0.25], ["Na", "2b", 0, 0, 0], ["Nb", "4f", "1/3", "2/3", 0.0264], ["P", "12i", 0.0223, 0.36, 0.6346], ["O", "6h", 0.4432, 0.3786, 0.25], ["O", "12i", 0.0419, 0.2096, 0.6265], ["O", "12i", 0.1433, 0.5104, 0.5647], ["O", "12i", 0.1612, 0.6771, 0.1134]], "relaxed_in": "r²SCAN", "starting_structure": "a calculated one from the Materials Project"}, "ground_state": {"method": "r²SCAN", "program": "dft", "energy_above_hull_meV_per_atom": 0, "band_gap_eV": 3.27, "magnetic_order": "none"}, "notes_on_the_results": {"notes": ["The gap with spin–orbit coupling is HSE06's, less the 0.01 eV that the coupling takes from the gap in r²SCAN on this structure."], "on_the_method": {"known_error": "In our tests on 35 oxides of early transition metals to which it gave over 4 eV, HSE06's gap was always wider than the measured one, mostly an edge of absorption, by 1.0 eV on average."}}, "run_times": {"this_property": ["HSE06 single point with band energies (62 atoms, 2×2×2 k-mesh, bands at 2 k-points): 34 s on 32 vCPUs (AMD EPYC).", "r²SCAN+SOC single point with band energies (62 atoms, 18 k-points, with a search for the band edges over many further k-points): 43 s on 16 vCPUs (AMD EPYC).", "Together these used 30 vCPU-minutes.", "Of these, the runs added for a study of the band edges with spin–orbit coupling (methods run: r²SCAN+SOC) used 11 vCPU-minutes.", "A calculation may also rest on runs that weren't added for it."]}}